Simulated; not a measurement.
{"formula": "SrEu2NpO6", "space_group": "C2/m", "property": "plasma frequency and Fermi velocity", "method": {"name": "r²SCAN+U (U = 1 eV on Np)", "program": "The DFT code and BoltzTraP2 26.3.1", "known_error": "In our tests on 28 metals, its plasma frequencies missed the measured ones by 13% in the median and were mostly too high, most of all in the magnets Fe and FeSn, at 1.7 and 2.6 times the measured."}, "notes": ["BoltzTraP2 interpolated the bands from 962 irreducible k-points. The sums over the Fermi surface are at 300 K, without spin–orbit coupling, averaged over magnetic domains. The plasma frequency is Drude's, unscreened. All electrons are taken to have one mean free path λ, which isn't calculated. Correlations that make electrons heavier are left out.", "In reality an actinide's 5f bands are much changed by spin–orbit coupling and by correlation, which are left out, so these figures are only a rough guide wherever those bands reach the Fermi level.", "These figures depend on the U, and this method can leave a real Mott insulator metallic.", "These are the figures of the magnetic order that is given, and can change much with that order.", "The remaining notes are on the crystal's structure and ground state.", "One compound that might be among its lowest competing phases, Eu₄Np₃O₁₂ (structure by analogy, space group P1, with 19 atoms in its primitive cell), went uncalculated, so the energy above the hull may be too low.", "r²SCAN can make the volume of a compound of divalent Eu 5% too small. It also binds trivalent Eu too weakly, by about 0.6 eV for each Eu atom beyond its usual error, in our test against measurement.", "The ground state's moments on neptunium are the spins alone, without the orbital moments that spin–orbit coupling brings. The real moments on neptunium, and their order, may be quite different, or they may vanish.", "r²SCAN+U can choose the wrong magnetic order, or give one to a crystal that really has none."], "caution": "Some of these results are doubtful; see the notes after them.", "values": {"plasma_frequency_eV": 0.21, "rms_fermi_velocity_1e5_m_per_s": 0.14, "resistivity_times_mean_free_path_1e-16_ohm_m2": 169, "lowest_plasma_frequency_eV": 0.16, "highest_plasma_frequency_eV": 0.26, "resistivity_times_mean_free_path_along_best_axis_1e-16_ohm_m2": 118, "resistivity_times_mean_free_path_along_worst_axis_1e-16_ohm_m2": 287}, "structure": {"cell": {"a": 10.676, "b": 6.049, "c": 5.984, "beta": 123.19}, "sites": [["Sr", "2a", 0, 0, 0], ["Eu", "4i", 0.2499, 0, 0.7067], ["Np", "2d", 0, 0.5, 0.5], ["O", "4i", 0.2849, 0, 0.1336], ["O", "8j", 0.0905, 0.2607, 0.3589]], "relaxed_in": "r²SCAN+U (U = 1 eV on Np)", "starting_structure": "a calculated one from the Open Quantum Materials Database"}, "ground_state": {"method": "r²SCAN+U", "program": "dft", "energy_above_hull_meV_per_atom": 96, "magnetic_order": "antiferromagnetic"}, "notes_on_the_results": {"notes": ["The plasma frequency is 0.26 eV at 23° from the normal to the ab plane, 0.20 at 3° from [10−1] and 0.16 along b, with a root mean square of 0.21. On their own k-mesh, these sums have 1.49 states per eV and atom at the Fermi level.", "The resistivity times λ is 118 × 10⁻¹⁶ Ω m² at 19° from the normal to the ab plane, 174 at 19° from a and 287 along b, with a harmonic mean of 169.", "A plasma frequency under 0.2 eV may be mostly the k-mesh's noise.", "r²SCAN+U puts europium's filled 4f states too high, so the real crystal may be a semiconductor, with no Fermi surface.", "The remaining notes are on the crystal's structure and ground state.", "Its Eu has a moment of about 6 μB, which marks it as trivalent, or nearly so. The real trivalent ion has no moment in its ground state, since its orbital moment, which is left out here, cancels its spin. r²SCAN+U also puts its one empty majority-spin 4f level at or just above the Fermi level, which closes any real gap or makes it far too narrow.", "In its magnetic order, a distortion shifts atoms by up to 0.02 Å, which is averaged out in the structure that is given.", "r²SCAN puts europium's filled 4f states too high, which often closes a gap. In that functional the crystal's electrons nearly fill whole bands, so the real one may well be a semiconductor."]}, "run_times": {"this_property": ["r²SCAN+U single point with band energies, with its SCF unconverged, 7 runs (20 atoms, 288 k-points, spin-polarised): from 5.0 min (bands at 132 k-points) to 14 min (bands at 364 k-points) on 16 vCPUs, summing to 72 min.", "r²SCAN+U single point with band energies, 7 runs (20 atoms, 288 k-points, spin-polarised): from 7.8 min (bands at 132 k-points) to 24 min (bands at 321 k-points) on 16 vCPUs, summing to 1.8 h.", "BoltzTraP2, band interpolation and Boltzmann transport, 3 runs (20 atoms, 15 bands): from 6 s (132 irreducible k-points) to 7 s (962 irreducible k-points) on 4 vCPUs, summing to 20 s.", "Together these used 48 vCPU-hours."]}}